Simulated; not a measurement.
{"formula": "InS", "space_group": "P-6m2", "property": "piezoelectric response", "method": {"name": "r²SCAN+rVV10, from the Berry phases and stresses of strained cells, the Born charges and the vibrations at Γ, at 0 K, with the response to a field in r²SCAN", "program": "dft", "known_error": "In our tests of r²SCAN on three crystals like wurtzite, d₃₃ was 2 to 20% from the measured one, and a soft crystal's coefficients, or those whose electrons' and atoms' parts largely cancel, can be much further off."}, "notes": ["The coefficients are the independent ones of one domain, in Voigt's notation, with x along a and y in the plane of a and b. e is for a held strain, and d for a free crystal. Both change sign in the inverted crystal.", "The remaining notes are on the crystal's structure and ground state.", "The gap in r²SCAN+rVV10 is typically 20 to 30% too narrow, by our tests."], "caution": "Some of these results are doubtful; see the notes after them.", "values": {"largest_longitudinal_e_C_per_m2": 0.01, "largest_longitudinal_d_pC_per_N": 0.2, "largest_shear_d_pC_per_N": 0.5, "size_of_hydrostatic_d_pC_per_N": 0.0, "largest_longitudinal_g_mV_m_per_N": 2.7, "largest_thickness_coupling_k2_percent": 0.0, "largest_shear_thickness_coupling_k2_percent": 0.0, "largest_clamped_film_e31f_C_per_m2": 0.02, "largest_harvesting_figure_GPa": 0.0, "e_C_per_m2": {"e22": -0.01}, "d_pC_per_N": {"d22": -0.2}, "elastic_constants_GPa": {"C11": 82.3, "C12": 29.7, "C13": 13.8, "C33": 34.1, "C44": 11.1}}, "structure": {"cell": {"a": 3.869, "c": 16.24}, "sites": [["In", "2g", 0, 0, 0.0859], ["In", "2h", "1/3", "2/3", 0.4141], ["S", "2g", 0, 0, 0.3421], ["S", "2i", "2/3", "1/3", 0.1579]], "relaxed_in": "r²SCAN+rVV10", "starting_structure": "a guess, made by putting other elements into another crystal's structure, and relaxing or resizing it with learned potentials"}, "ground_state": {"method": "r²SCAN+rVV10", "program": "dft", "energy_above_hull_meV_per_atom": 14, "magnetic_order": "none"}, "notes_on_the_results": {"notes": ["The longitudinal e is largest in size along the lattice's [1 −1 0], at −0.01 C/m². Of that, +0.63 comes from the electrons with the atoms held, and −0.64 from the atoms' shifts, to which the vibration at 256 cm⁻¹ (78% S and 22% In, by kinetic energy) gives −0.60.", "A plate's most nearly longitudinal thickness vibration has a coupling k² of under 0.1%, however the plate is cut. A shear thickness vibration's k² is under 0.1% in any cut.", "In a film that its substrate holds in the plane, the transverse coefficient e₃₁,f, which is the charge on its faces for a stretch in the plane, is up to 0.02 C/m² in size, with the film's normal along the lattice's [1 −1 0]. The harvesting figure e₃₁,f²/ε is under 0.1 GPa.", "In size, the largest longitudinal d is 0.2 pC/N, along the lattice's [1 −1 0]. The largest voltage coefficient g of a plate with electrodes on its faces, which is d over the free crystal's permittivity, both along its normal, is 2.7 mV m/N, along the lattice's [1 −1 0]. The largest shear coefficient of any cut is 0.5 pC/N in size, with the field along a, and the shear in a plane that contains the field. The crystal isn't polar, so an equal pressure on all sides gives no polarisation.", "No total e here reaches 0.1 C/m², and two programs' values can differ by 0.02 C/m², so e and the figures that follow from it are rough.", "The remaining notes are on the crystal's structure and ground state.", "The crystal lies 14 meV per atom above another structure of this formula, a measured one (COD 1540925) in space group Pnnm."]}, "run_times": {"this_property": ["r²SCAN+rVV10 finite-difference Γ-point phonons with their ground state (8 atoms, 128 k-points): 14 s on 16 vCPUs (AMD EPYC).", "r²SCAN DFPT permittivity and Born charges with their ground state (8 atoms, 128 k-points, 784-point k-mesh for the density and further k-points of its own for the field's response): 63 s on 16 vCPUs (Intel Xeon).", "r²SCAN+rVV10 single point with Berry-phase polarisation, 5 runs (8 atoms, 162 k-points): 18 to 34 s each on 4 vCPUs (Intel Xeon), summing to 2.0 min.", "Together these used 28 vCPU-minutes."]}}